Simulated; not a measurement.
{"formula": "AgAu2Bi2", "space_group": "P4/mbm", "property": "plasma frequency and Fermi velocity", "method": {"name": "r²SCAN", "program": "The DFT code and BoltzTraP2 26.3.1", "known_error": "In our tests on 28 metals, its plasma frequencies missed the measured ones by 13% in the median and were mostly too high, most of all in the magnets Fe and FeSn, at 1.7 and 2.6 times the measured."}, "notes": ["BoltzTraP2 interpolated the bands from 1496 irreducible k-points. The sums over the Fermi surface are at 300 K, without spin–orbit coupling. The plasma frequency is Drude's, unscreened. All electrons are taken to have one mean free path λ, which isn't calculated. Correlations that make electrons heavier are left out."], "values": {"plasma_frequency_eV": 5.58, "rms_fermi_velocity_1e5_m_per_s": 8.49, "resistivity_times_mean_free_path_1e-16_ohm_m2": 14.1, "lowest_plasma_frequency_eV": 5.29, "highest_plasma_frequency_eV": 6.12, "resistivity_times_mean_free_path_along_best_axis_1e-16_ohm_m2": 11.9, "resistivity_times_mean_free_path_along_worst_axis_1e-16_ohm_m2": 15.5}, "structure": {"cell": {"a": 7.373, "c": 4.288}, "sites": [["Ag", "2a", 0, 0, 0], ["Au", "4g", 0.1379, 0.6379, 0], ["Bi", "4h", 0.3309, 0.8309, 0.5]], "relaxed_in": "r²SCAN", "starting_structure": "a calculated one from the Alexandria database"}, "ground_state": {"method": "r²SCAN", "program": "dft", "energy_above_hull_meV_per_atom": 119, "magnetic_order": "none"}, "notes_on_the_results": {"notes": ["The plasma frequency is 5.29 eV in the ab plane and 6.12 along c, with a root mean square of 5.58. On their own k-mesh, these sums have 0.39 states per eV and atom at the Fermi level.", "The resistivity times λ is 15.5 × 10⁻¹⁶ Ω m² in the ab plane and 11.9 along c, with a harmonic mean of 14.1."]}, "run_times": {"this_property": ["r²SCAN single point with band energies (10 atoms, 192 k-points, bands at 48 k-points): 46 s on 4 vCPUs (Intel Xeon).", "r²SCAN single point with band energies, 9 runs (10 atoms, 192 k-points): from 21 s (bands at 100 k-points) to 53 s (bands at 748 k-points) on 16 vCPUs (Intel Xeon), summing to 4.6 min.", "BoltzTraP2, band interpolation and Boltzmann transport, 5 runs (10 atoms, 6 bands): from 6 s (100 irreducible k-points) to 20 s (1,496 irreducible k-points) on 4 vCPUs (AMD EPYC), summing to 55 s.", "Together these used 81 vCPU-minutes."]}}